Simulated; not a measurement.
{"formula": "AuSeO3", "space_group": "P-1", "property": "Bader charges", "method": {"name": "r²SCAN+rVV10, with Bader's analysis of the density", "program": "our DFT code", "known_error": "In our tests on over 100 crystals, our DFT code's and VASP's mean charges of an element differed by 0.01 e in the median, and by about 0.3 e at most, in perchlorates, where our DFT code's match a calculation with all the electrons."}, "notes": ["Sites are numbered by element in the order of the structure's list, and are given only where an element's atoms differ by 0.05 e or more.", "A Bader charge is not an oxidation state: in a salt it's usually smaller, and in an alloy it also counts how the atoms share the space.", "Our own script averages the atoms' charges, and gives any maximum of the density on a bond between two like atoms of a non-metal or metalloid to those atoms.", "The values leave out spin–orbit coupling.", "The remaining notes are on the crystal's structure and ground state.", "In our tests on compounds of Rh, Ir, Pd, Pt or Au with oxygen or a halogen, the gap in r²SCAN+rVV10 was typically 30 to 50% narrower than HSE06's, which may itself be too wide.", "With spin–orbit coupling a gap in r²SCAN+rVV10 is usually too narrow, so it needn't be nearer the real one than the gap without."], "caution": "The crystal's structure or ground state is in some doubt; see the notes after the results.", "values": {"mean_charges_e": {"Au": 0.89, "Se": 2.1, "O": -1.0}, "charges_of_unlike_sites_e": {"Au1": 1.26, "Au2": 0.52, "O1": -0.99, "O2": -1.03, "O3": -0.97}, "mean_basin_volumes_Å3": {"Au": 22.4, "Se": 14.3, "O": 13.1}}, "structure": {"cell": {"a": 4.481, "b": 4.754, "c": 7.35, "alpha": 80.81, "beta": 79.92, "gamma": 87.64}, "sites": [["Au", "1a", 0, 0, 0], ["Au", "1b", 0, 0, 0.5], ["Se", "2i", 0.4573, 0.6063, 0.2477], ["O", "2i", 0.1781, 0.6284, 0.1081], ["O", "2i", 0.265, 0.663, 0.4571], ["O", "2i", 0.3893, 0.0554, 0.8208]], "relaxed_in": "r²SCAN+rVV10", "starting_structure": "a calculated one from the Alexandria database"}, "ground_state": {"method": "r²SCAN+rVV10", "program": "our DFT code", "energy_above_hull_meV_per_atom": 33, "magnetic_order": "none"}, "notes_on_the_results": {"notes": ["The remaining notes are on the crystal's structure and ground state.", "The crystal's relaxation moved far from the starting structure.", "Learned potentials relaxed some other structures of this formula and put them higher, and DFT didn't calculate them, so one may still be lower."]}, "run_times": {"this_property": ["Our DFT code, r²SCAN+rVV10 single point with Bader charges (10 atoms, 280 k-points): 12 s on 16 vCPUs (AMD EPYC)."]}}